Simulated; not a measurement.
{"material": "amorphous SiO₂/largely crystalline HfO₂ with an oxide layer of 75% Sn and 25% Ga", "family": "dipole layers between amorphous silica and largely crystalline hafnia", "design": {"dopant": "Sn", "codopant": "Ga", "share": 25}, "added_cations_1e14_per_cm2": {"Ga": 1.81, "Sn": 5.44}, "method": "Learned potentials made this structure. NEP89 quenched the two films, and PET-MAD relaxed them, and then, with every mass set to 25 u, melted the middle of the stack at 5000 K, held it at 3200 K for 4.5 ps, cooled it to 1400 K in 9 ps and then to 100 K, and relaxed it. r²SCAN at 500 eV (PAW, Γ point, dipole correction) then relaxed it for up to 12 steps, towards 0.12 eV/Å. Atoms tagged 0 stayed where the potentials put them, and those tagged 2 moved as one body. The undoped stacks' and crystalline oxides' values were calculated beforehand in the DFT code, with the same PAW files. A threshold shift is the vacuum step of a blank, which is the same stack with a layer of HfO₂, less this stack's.", "check_against_measurements": "This method missed its check: for six elements, differences between mean shifts were 0.32 V off, where 0.25 was allowed and predicting no change gives 0.44. That supports a large change's direction, and not its size. The other quantities are unchecked. No measured shift was compared for Ga. No measured shift was compared for Sn.", "limits": "There is no silicon channel, gate metal or fixed charge, and the layer was put at the interface by hand. The potentials have no explicit long-range electrostatics. PET-MAD's energies favour large dipoles more than r²SCAN's do, so it probably exaggerates differences between layers. The slab's free faces can set its gap. The melt's height is fixed by an assumed volume for each oxide, which the added thickness mostly repeats.", "note": "This is one small glass. Its step scatters from glass to glass by 0.6 to 1.2 V, depending on the layer, so only the mean of many is a prediction. A state's shares are as the DFT code divides it among the atoms, and another division would give other shares.", "zero_of_the_shifts": "The blank only adds HfO₂ to HfO₂, which should shift nothing, yet its vacuum step lies 0.26 ± 0.05 V from that of the stack with no layer, for an unknown cause. So the zero of these shifts is unsure by about that much, and those from the blank were mostly more negative than the measured ones.", "threshold_shift_of_all_cells_V": {"mean": 0.114, "standard_error": 0.069, "cells": 120, "mean_from_the_stack_with_no_layer": 0.375}, "left_out_of_the_mean_because": "the gap was under 0.2 eV", "r2SCAN": {"vacuum_step_hafnia_less_silica_eV": -0.401, "slab_gap_eV": 0.027, "highest_filled_state_shares": {"O": 0.76, "Si": 0.01, "Hf": 0.02, "Ga": 0.0, "Sn": 0.21}, "lowest_empty_state_shares": {"O": 0.68, "Si": 0.01, "Hf": 0.02, "Ga": 0.0, "Sn": 0.29}, "threshold_shift_V": -1.505, "largest_force_left_eV_per_angstrom": 0.103, "dopants": {"Ga": {"effective_coordination_number": 4.32, "oxygen_bond_angstrom": 1.903, "share_of_its_oxygens_on_Si": 0.0, "share_of_its_oxygens_on_Hf": 1.0}, "Sn": {"effective_coordination_number": 4.36, "oxygen_bond_angstrom": 2.002, "share_of_its_oxygens_on_Si": 0.58, "share_of_its_oxygens_on_Hf": 0.33}}, "Si_O_Si_bridges": 40, "oxygens_on_one_Si": 16, "O_O_bonds": 0}, "structure_from_the_learned_potentials": {"cell_angstrom": [10.5, 10.5, 29.0], "elements": "O O O O O Si O Si O O O O Si O Si O Si O Si O O O O Si O Si Si Si O Si O O O Si O Si Si O Si Si O O Si O O Si O Si O O O O O O O Si Si O O O O Si O O O O O O Si O O Si O Hf O O O O Hf Hf O O Hf O O Hf O O Hf O Hf O O O O O Hf O Hf O O O O O O O Hf O O O Hf Hf Hf O O Hf O Hf Hf O O O Hf Hf Hf O O O O O O Hf Hf Hf O O Hf O O O O O O Hf Ga O O Ga Sn O Sn O O O Sn O O Sn O O O O O Sn O Sn O", "tags": "00010111010101100110000000010110111000000010110111001100010111111011110112222121121122112121222212112222122121122112121222111122211211121111121211111111111111111111111", "positions_angstrom": [[1.98, 3.914, 7.838], [7.871, 2.614, 7.956], [5.545, 5.747, 6.46], [5.022, 7.94, 10.112], [4.013, 0.08, 5.88], [1.206, 0.126, 14.013], [1.39, 1.055, 10.35], [2.028, 5.262, 11.076], [9.98, 6.447, 5.078], [9.923, 4.62, 14.811], [4.756, 4.007, 8.228], [6.724, 1.393, 11.023], [0.583, 4.335, 8.568], [7.182, 9.593, 9.668], [5.972, 8.592, 13.276], [0.914, 9.46, 8.818], [7.845, 2.907, 6.341], [1.492, 4.625, 12.441], [2.084, 10.42, 9.417], [8.814, 4.104, 5.82], [8.344, 1.584, 5.506], [6.611, 7.559, 8.137], [1.002, 4.284, 5.425], [5.262, 9.753, 6.496], [1.362, 9.98, 6.304], [8.335, 0.04, 6.028], [10.143, 5.045, 5.919], [7.76, 0.221, 10.656], [5.351, 8.254, 5.873], [7.309, 4.112, 11.547], [1.133, 9.62, 12.6], [2.798, 0.661, 8.132], [4.425, 8.38, 12.625], [8.273, 7.015, 12.353], [4.878, 10.316, 11.009], [9.176, 7.733, 5.717], [5.084, 4.227, 6.658], [10.095, 8.07, 7.014], [2.203, 3.553, 6.25], [0.196, 9.522, 7.369], [6.27, 3.27, 6.09], [4.989, 9.603, 8.083], [5.101, 1.368, 11.329], [9.394, 0.018, 7.283], [8.981, 1.071, 9.864], [4.606, 3.811, 9.845], [2.123, 1.965, 5.945], [4.153, 8.885, 11.096], [8.726, 10.227, 11.864], [5.923, 4.194, 10.703], [6.756, 10.362, 6.367], [8.835, 9.25, 5.099], [1.113, 6.936, 14.324], [8.391, 9.423, 16.426], [10.26, 2.956, 8.741], [2.582, 0.539, 6.532], [6.294, 7.138, 6.59], [2.77, 9.302, 10.372], [7.734, 7.048, 5.909], [7.757, 5.637, 11.735], [8.413, 3.53, 10.482], [8.759, 5.692, 15.119], [8.404, 1.756, 15.906], [3.389, 4.692, 10.419], [9.627, 7.53, 11.607], [10.331, 5.324, 7.521], [4.372, 2.234, 10.159], [0.854, 5.064, 9.951], [8.806, 2.593, 9.26], [7.29, 3.283, 12.927], [3.7, 4.014, 5.842], [5.964, 8.707, 9.055], [10.452, 10.09, 17.842], [1.653, 7.398, 22.394], [5.15, 0.715, 23.922], [10.402, 1.028, 22.095], [5.149, 3.522, 23.859], [5.169, 4.844, 20.034], [8.653, 2.148, 22.389], [5.052, 1.309, 18.533], [8.493, 10.202, 19.58], [1.65, 0.715, 23.917], [3.396, 3.872, 19.734], [4.592, 1.8, 12.767], [5.154, 8.775, 23.868], [5.154, 7.399, 22.398], [3.328, 5.55, 18.385], [3.072, 0.4, 18.43], [3.403, 10.063, 23.493], [10.229, 7.648, 18.396], [10.404, 10.065, 23.491], [5.006, 7.084, 16.661], [3.402, 1.029, 22.101], [8.653, 5.962, 23.919], [5.148, 5.961, 23.921], [6.906, 8.807, 21.916], [6.415, 8.652, 16.409], [10.402, 6.281, 22.099], [8.522, 0.786, 17.622], [6.966, 7.75, 18.214], [1.651, 5.961, 23.915], [3.402, 6.282, 22.099], [1.649, 3.522, 23.854], [6.902, 6.283, 22.106], [3.853, 2.849, 18.122], [3.396, 3.551, 21.904], [10.4, 4.811, 23.484], [5.38, 7.568, 20.313], [10.402, 8.802, 21.913], [8.668, 4.88, 20.028], [10.346, 3.622, 19.732], [3.398, 4.812, 23.485], [5.151, 2.147, 22.392], [8.652, 2.458, 20.361], [1.315, 10.248, 20.12], [6.904, 10.065, 23.497], [5.177, 2.345, 20.282], [1.651, 2.147, 22.386], [6.768, 9.096, 19.77], [1.656, 8.773, 23.863], [8.651, 3.523, 23.858], [10.397, 3.553, 21.901], [10.242, 8.537, 16.479], [5.186, 6.396, 18.644], [10.185, 9.098, 19.794], [8.57, 7.646, 20.269], [6.9, 3.556, 21.906], [6.902, 1.032, 22.108], [8.654, 8.774, 23.871], [5.09, 10.248, 20.014], [6.889, 5.197, 18.268], [6.9, 4.812, 23.49], [6.961, 3.671, 19.763], [3.198, 9.395, 19.885], [1.66, 7.727, 20.188], [8.657, 0.716, 23.919], [8.616, 6.264, 18.581], [1.697, 2.406, 20.175], [6.984, 2.214, 18.321], [7.072, 8.104, 12.172], [0.474, 9.736, 15.099], [3.411, 8.805, 21.912], [8.998, 6.709, 16.394], [8.654, 7.401, 22.399], [1.343, 1.088, 18.783], [7.401, 4.835, 15.359], [1.56, 4.868, 20.047], [3.484, 8.179, 16.643], [1.504, 6.371, 18.638], [6.107, 10.172, 13.622], [0.843, 7.608, 12.544], [3.782, 8.207, 18.478], [10.309, 2.074, 18.31], [6.305, 7.805, 14.606], [7.219, 2.941, 14.91], [10.379, 5.122, 18.204], [4.532, 9.606, 15.91], [1.413, 4.857, 14.508], [1.736, 7.607, 16.879], [5.541, 2.054, 15.516], [6.443, 10.28, 17.821], [2.653, 0.574, 14.459], [8.698, 6.774, 13.886], [4.608, 0.68, 14.466], [2.204, 6.877, 11.324], [10.468, 0.584, 11.59], [0.369, 1.372, 13.34]]}, "structure_after_r2SCAN": {"cell_angstrom": [10.5, 10.5, 29.0], "elements": "O O O O O Si O Si O O O O Si O Si O Si O Si O O O O Si O Si Si Si O Si O O O Si O Si Si O Si Si O O Si O O Si O Si O O O O O O O Si Si O O O O Si O O O O O O Si O O Si O Hf O O O O Hf Hf O O Hf O O Hf O O Hf O Hf O O O O O Hf O Hf O O O O O O O Hf O O O Hf Hf Hf O O Hf O Hf Hf O O O Hf Hf Hf O O O O O O Hf Hf Hf O O Hf O O O O O O Hf Ga O O Ga Sn O Sn O O O Sn O O Sn O O O O O Sn O Sn O", "tags": "00010111010101100110000000010110111000000010110111001100010111111011110112222121121122112121222212112222122121122112121222111122211211121111121211111111111111111111111", "positions_angstrom": [[1.98, 3.914, 7.838], [7.871, 2.614, 7.956], [5.545, 5.747, 6.46], [5.025, 7.979, 10.133], [4.013, 0.08, 5.88], [1.062, 0.293, 13.992], [1.378, 1.084, 10.325], [2.01, 5.272, 11.072], [9.98, 6.447, 5.078], [9.895, 4.855, 14.976], [4.756, 4.007, 8.228], [6.711, 1.442, 11.039], [0.583, 4.335, 8.568], [7.17, 9.622, 9.666], [5.919, 8.704, 13.343], [0.914, 9.46, 8.818], [7.845, 2.907, 6.341], [1.476, 4.597, 12.452], [2.075, 10.433, 9.414], [8.814, 4.104, 5.82], [8.344, 1.584, 5.506], [6.611, 7.559, 8.137], [1.002, 4.284, 5.425], [5.262, 9.753, 6.496], [1.362, 9.98, 6.304], [8.335, 0.04, 6.028], [10.143, 5.045, 5.919], [7.725, 0.252, 10.663], [5.351, 8.254, 5.873], [7.291, 4.23, 11.511], [1.068, 9.754, 12.589], [2.798, 0.661, 8.132], [4.396, 8.447, 12.647], [8.244, 7.14, 12.336], [4.875, 10.367, 11.018], [9.176, 7.733, 5.717], [5.084, 4.227, 6.658], [10.095, 8.07, 7.014], [2.203, 3.553, 6.25], [0.196, 9.522, 7.369], [6.27, 3.27, 6.09], [4.989, 9.603, 8.083], [5.086, 1.424, 11.308], [9.394, 0.018, 7.283], [8.949, 1.125, 9.875], [4.595, 3.844, 9.834], [2.123, 1.965, 5.945], [4.163, 8.938, 11.109], [8.708, 10.264, 11.855], [5.905, 4.276, 10.676], [6.756, 10.362, 6.367], [8.835, 9.25, 5.099], [1.226, 7.079, 14.178], [8.109, 9.746, 16.509], [10.26, 2.956, 8.741], [2.582, 0.539, 6.532], [6.294, 7.138, 6.59], [2.758, 9.332, 10.404], [7.734, 7.048, 5.909], [7.73, 5.762, 11.707], [8.398, 3.611, 10.465], [8.672, 5.94, 15.174], [8.201, 2.032, 15.94], [3.373, 4.705, 10.438], [9.594, 7.628, 11.548], [10.331, 5.324, 7.521], [4.38, 2.266, 10.118], [0.83, 5.039, 9.974], [8.792, 2.647, 9.259], [7.266, 3.421, 12.904], [3.7, 4.014, 5.842], [5.966, 8.714, 9.051], [10.212, 10.429, 17.886], [1.301, 7.689, 22.415], [4.799, 1.006, 23.943], [10.051, 1.319, 22.116], [4.798, 3.813, 23.881], [4.809, 5.152, 20.046], [8.302, 2.439, 22.41], [4.718, 1.578, 18.563], [8.177, 10.491, 19.602], [1.299, 1.006, 23.938], [3.038, 4.162, 19.759], [4.52, 1.904, 12.711], [4.802, 9.066, 23.889], [4.802, 7.69, 22.419], [2.977, 5.84, 18.374], [2.746, 0.692, 18.456], [3.052, 10.354, 23.514], [9.911, 7.967, 18.435], [10.053, 10.356, 23.512], [4.687, 7.354, 16.647], [3.05, 1.32, 22.123], [8.301, 6.254, 23.94], [4.796, 6.252, 23.942], [6.555, 9.098, 21.938], [6.142, 8.935, 16.444], [10.051, 6.572, 22.121], [8.193, 1.116, 17.7], [6.639, 8.042, 18.233], [1.299, 6.252, 23.936], [3.05, 6.573, 22.12], [1.297, 3.813, 23.875], [6.55, 6.574, 22.127], [3.532, 3.142, 18.125], [3.044, 3.842, 21.925], [10.048, 5.102, 23.505], [5.021, 7.872, 20.315], [10.05, 9.093, 21.934], [8.329, 5.174, 20.062], [10.029, 3.944, 19.757], [3.047, 5.103, 23.507], [4.8, 2.438, 22.414], [8.295, 2.77, 20.347], [1.004, 10.554, 20.186], [6.552, 10.356, 23.519], [4.825, 2.658, 20.282], [1.3, 2.438, 22.407], [6.439, 9.384, 19.816], [1.304, 9.064, 23.884], [8.3, 3.814, 23.879], [10.046, 3.844, 21.922], [9.954, 8.908, 16.553], [4.837, 6.694, 18.644], [9.879, 9.398, 19.862], [8.229, 7.943, 20.281], [6.549, 3.847, 21.928], [6.551, 1.324, 22.129], [8.302, 9.065, 23.892], [4.763, 10.549, 20.046], [6.559, 5.499, 18.292], [6.549, 5.104, 23.512], [6.59, 3.991, 19.775], [2.878, 9.676, 19.923], [1.336, 8.033, 20.185], [8.306, 1.007, 23.94], [8.283, 6.569, 18.62], [1.365, 2.71, 20.166], [6.651, 2.515, 18.347], [7.031, 8.22, 12.242], [0.305, 9.91, 15.068], [3.06, 9.096, 21.933], [8.778, 7.008, 16.401], [8.302, 7.692, 22.42], [1.004, 1.362, 18.812], [7.342, 5.031, 15.325], [1.231, 5.188, 20.076], [3.174, 8.454, 16.647], [1.168, 6.683, 18.646], [5.991, 10.291, 13.694], [0.83, 7.77, 12.419], [3.47, 8.518, 18.469], [9.945, 2.373, 18.38], [6.258, 7.949, 14.694], [7.046, 3.146, 14.866], [10.049, 5.429, 18.239], [4.275, 9.833, 15.868], [1.275, 5.087, 14.394], [1.419, 7.874, 16.857], [5.335, 2.318, 15.42], [6.111, 10.584, 17.833], [2.495, 0.81, 14.407], [8.736, 6.906, 13.856], [4.458, 0.856, 14.431], [2.163, 6.883, 11.295], [10.407, 0.69, 11.524], [0.22, 1.51, 13.271]]}, "run_times": ["melt and quench of 2 cells with the learned potential PET-MAD, 64 runs (167 atoms): 2,105 to 6,058 s each on 4 vCPUs (AMD EPYC, Intel Xeon).", "r²SCAN relaxation, 128 runs (167 atoms): 113 to 1,350 s each on 16 vCPUs (AMD EPYC, Intel Xeon).", "HSE06 single point, 4 runs (167 atoms): 551 to 1,048 s each on 16 vCPUs (Intel Xeon)."]}